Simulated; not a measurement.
{"material": "amorphous As₃₀Se₆₁Te₉", "family": "selector and phase-change alloys", "design": {"base": "Se", "second": "As", "second_percent": 30, "third": "Te", "third_percent": 9, "fourth": null, "fourth_percent": 0}, "nominal_atomic_percent": {"As": 30.0, "Se": 61.0, "Te": 9.0}, "method": "One cell of this glass, which learned potentials quenched from the melt and DFT then relaxed. One cell's values scatter about the glass's. The melts were cooled under a load, which was chosen to bring six trial glasses near their measured densities. So fast a quench leaves more disorder than a real glass has, and the composition may really crystallise or unmix. VASP then calculated the cells in r²SCAN+rVV10 at one k-point, without spin. A cell counts as relaxed if no force is over 0.15 eV/Å. A learned potential proposes how the ions follow a strain or a field, and directions in which it slides are pinned. That can leave one cell's modulus a fifth too high. The moduli are Voigt's averages, an upper bound. Neighbours are counted within 0.4 Å of the sum of their covalent radii but not across four-membered rings, and their means are over the atoms. The mean bond length averages each kind of bond's median. The formation energy is from the elements' crystals and molecules, whose runs had their own cutoff and k-meshes, with no correction. The electrons' responses are plain r²SCAN's. The spectrum is of independent electrons on a finer mesh, with the empty bands raised by HSE06's shift. Tauc's line is fitted where α is 100,000 to 400,000 per cm. The index is at 1550 nm, from that spectrum alone. The index leaves out the defects' absorption, below the Tauc gap or under 0.25 eV in r²SCAN. A nearly gapless cell's index can be a fifth from the others'.", "check_against_measurements": {"summary": "Against measurements on chalcogenide films and glasses, this method's mean error, and its root-mean-square error in a change, were: density 3% low and 4% (32 cases, and 1 with no value); Young's modulus 14% low and 20% (32 cases); index 7% high and 11% (18 cases); dielectric constant κ 4% high and 24% (8 cases, and 2 with no value); Tauc gap 22% low and 29% (27 cases). Over amorphous materials of all sorts, they were 1% high and 2% for 50 bond lengths, and 1% high and 13% for 53 coordination numbers. Between like materials the Tauc gap did no better than predicting no change. There were too few cases to judge dielectric constant κ. No formation energy or thermal conductivity was compared.", "properties": {"density": {"bar": "met", "least_change_taken_as_resolved": "10%"}, "Young's modulus": {"bar": "missed, with an error in a change of 20%, against a bar of 13% and 44% for predicting no change", "least_change_taken_as_resolved": "22%"}, "refractive index": {"bar": "missed, with an error in a change of 11%, against a bar of 3.5% and 22% for predicting no change", "least_change_taken_as_resolved": "13%"}, "mean bond length": {"bar": "missed, with an error in a change of 2.7% among films, against a bar of 2% and 22% for predicting no change", "least_change_taken_as_resolved": "4%"}, "mean coordination number": {"bar": "missed, with an error in a change of 13% (15% among films), against a bar of 10% and 69% for predicting no change", "least_change_taken_as_resolved": "17%"}}, "failed": {"Tauc gap, between like materials": "an error in a change of 29%, against a bar of 9% and 24% for predicting no change"}}, "atoms_in_the_cell": {"As": 30, "Se": 61, "Te": 9}, "density_g_per_cm3": 4.548, "youngs_modulus_gpa": 16.774, "mean_coordination": 2.3, "mean_bond_length_angstrom": 2.449, "formation_energy_ev_per_atom": -0.009, "static_dielectric_constant": 11.221, "refractive_index": 2.927, "tauc_gap_ev": 1.454, "bulk_modulus_gpa": 13.883, "shear_modulus_gpa": 6.458, "electronic_dielectric_constant": 8.194, "hse06_gap_between_levels_at_gamma_ev": 1.527, "failures": [], "structure_from_the_learned_potential": {"cubic_cell_side_angstrom": 14.49, "positions_angstrom": {"As": [[8.099, 14.285, 4.913], [9.32, 13.1, 14.217], [11.818, 8.501, 10.687], [6.268, 5.129, 9.915], [3.123, 14.271, 0.773], [4.759, 2.048, 5.704], [2.652, 4.879, 6.65], [9.868, 9.033, 5.77], [12.418, 3.077, 11.057], [11.232, 7.846, 2.532], [3.634, 2.176, 8.97], [4.159, 3.038, 1.662], [14.232, 11.626, 2.418], [13.792, 5.729, 8.533], [6.011, 10.809, 9.03], [0.524, 5.595, 11.508], [8.417, 7.556, 10.179], [7.646, 2.099, 11.378], [11.062, 1.076, 1.158], [2.802, 0.203, 11.928], [8.243, 13.351, 10.281], [11.328, 5.229, 14.237], [12.302, 4.268, 1.862], [6.646, 12.805, 1.818], [2.656, 11.337, 8.76], [12.612, 10.831, 7.974], [13.142, 14.317, 9.165], [2.362, 10.821, 14.253], [10.957, 11.862, 3.794], [2.016, 7.377, 13.952]], "Se": [[12.664, 6.034, 6.357], [4.788, 4.444, 5.585], [6.282, 4.137, 1.865], [14.283, 5.587, 1.664], [4.988, 1.236, 0.246], [2.13, 12.8, 4.907], [0.478, 11.777, 13.092], [12.832, 12.066, 9.999], [9.442, 3.712, 14.246], [9.219, 8.834, 3.423], [14.414, 9.109, 8.075], [9.925, 11.499, 5.938], [0.924, 4.812, 3.651], [2.638, 1.557, 6.831], [1.512, 0.864, 13.839], [5.643, 3.467, 11.611], [4.388, 10.395, 7.292], [9.889, 8.023, 12.057], [11.935, 6.154, 10.013], [1.318, 12.905, 11.221], [1.468, 9.479, 9.802], [2.044, 11.26, 3.101], [3.096, 7.183, 7.193], [3.222, 9.13, 12.756], [14.178, 3.677, 12.649], [3.056, 4.55, 9.005], [13.247, 2.104, 1.273], [10.952, 0.099, 8.046], [10.212, 11.802, 12.425], [8.172, 11.213, 11.407], [12.763, 0.679, 11.368], [11.336, 14.291, 4.11], [8.302, 11.282, 0.936], [14.178, 9.507, 1.23], [4.261, 11.663, 10.492], [9.803, 6.629, 1.029], [9.325, 5.431, 4.243], [6.36, 11.601, 3.899], [10.45, 1.783, 13.375], [13.492, 3.308, 8.817], [6.207, 7.25, 11.157], [10.739, 9.53, 8.772], [6.954, 12.912, 8.314], [4.369, 8.814, 1.633], [14.298, 7.426, 12.904], [7.83, 2.126, 5.501], [4.451, 1.379, 3.424], [7.618, 9.287, 6.552], [6.413, 7.953, 0.879], [11.865, 9.489, 0.84], [11.635, 13.314, 0.513], [5.825, 13.465, 5.208], [6.662, 14.437, 11.803], [7.703, 1.969, 8.945], [8.695, 5.15, 10.146], [6.97, 6.979, 6.908], [2.752, 5.589, 12.517], [1.708, 1.537, 10.23], [8.046, 0.165, 2.513], [13.085, 10.924, 4.432], [4.065, 12.474, 13.887]], "Te": [[10.224, 2.503, 8.627], [4.576, 7.973, 4.066], [10.0, 2.993, 4.327], [6.088, 5.672, 14.287], [13.252, 0.247, 5.693], [13.62, 3.968, 5.199], [0.894, 0.291, 3.868], [9.23, 5.848, 6.797], [2.142, 8.574, 5.258]]}}, "structure_relaxed_by_dft": {"cubic_cell_side_angstrom": 14.421, "positions_angstrom": {"As": [[8.032, 14.143, 5.126], [9.346, 12.993, 14.203], [11.765, 8.577, 10.671], [6.317, 4.91, 9.917], [3.031, 14.141, 0.8], [4.679, 2.026, 5.686], [2.616, 4.877, 6.664], [9.85, 9.001, 5.721], [12.325, 3.13, 10.909], [11.137, 7.854, 2.454], [3.596, 2.105, 8.914], [4.124, 3.046, 1.714], [14.105, 11.581, 2.407], [13.722, 5.847, 8.524], [5.967, 10.718, 9.064], [0.584, 5.583, 11.487], [8.434, 7.331, 10.166], [7.477, 2.023, 11.444], [11.079, 1.085, 1.066], [2.733, 0.216, 11.902], [8.24, 13.321, 10.251], [11.425, 5.276, 14.113], [12.36, 4.327, 1.823], [6.65, 12.793, 1.733], [2.563, 11.242, 8.752], [12.468, 10.77, 7.814], [12.936, 14.351, 8.912], [2.343, 10.65, 14.123], [10.838, 11.84, 3.756], [2.192, 7.331, 13.929]], "Se": [[12.675, 6.191, 6.294], [4.663, 4.43, 5.47], [6.309, 4.047, 1.647], [14.414, 5.526, 1.727], [4.867, 1.223, 0.254], [2.151, 12.705, 4.814], [0.44, 11.658, 13.015], [12.724, 12.092, 9.772], [9.588, 3.694, 14.373], [9.107, 8.692, 3.433], [14.31, 9.079, 7.927], [9.711, 11.536, 5.865], [0.972, 4.68, 3.797], [2.518, 1.575, 6.795], [1.396, 0.813, 13.816], [5.441, 3.362, 11.63], [4.365, 10.329, 7.307], [9.827, 8.086, 12.028], [11.864, 6.216, 10.033], [1.248, 12.83, 11.169], [1.317, 9.373, 9.762], [1.999, 11.134, 3.021], [3.173, 7.206, 7.071], [3.232, 9.052, 12.55], [14.09, 3.661, 12.542], [3.195, 4.535, 8.996], [13.247, 2.129, 1.214], [10.721, 0.178, 7.864], [10.326, 11.866, 12.351], [8.385, 11.139, 11.236], [12.612, 0.714, 11.146], [11.288, 14.268, 3.991], [8.244, 11.155, 0.865], [14.002, 9.496, 1.151], [4.184, 11.643, 10.461], [9.767, 6.569, 0.942], [9.27, 5.281, 4.31], [5.944, 11.556, 3.718], [10.422, 1.793, 13.242], [13.446, 3.398, 8.725], [6.141, 7.156, 10.959], [10.645, 9.477, 8.74], [6.909, 12.825, 8.322], [4.821, 9.184, 1.751], [14.314, 7.306, 13.062], [7.661, 2.111, 5.547], [4.569, 1.331, 3.379], [7.587, 9.264, 6.471], [6.619, 7.925, 0.908], [11.691, 9.539, 0.775], [11.692, 13.217, 0.498], [5.735, 13.36, 5.214], [6.627, 14.241, 11.884], [7.539, 1.906, 8.992], [8.702, 4.954, 10.512], [7.016, 6.943, 6.927], [2.783, 5.444, 12.554], [1.65, 1.531, 10.187], [8.225, 14.35, 2.696], [12.972, 10.9, 4.426], [4.017, 12.363, 13.835]], "Te": [[9.996, 2.531, 8.624], [4.553, 7.853, 3.965], [9.944, 2.869, 4.558], [5.977, 5.746, 14.157], [13.234, 0.26, 5.55], [13.442, 4.002, 5.216], [0.963, 0.302, 3.811], [9.39, 6.066, 6.751], [2.155, 8.621, 5.173]]}}, "run_times": ["melt and quench on a learned NEP in LAMMPS, and an anneal on PET-MAD-S 1.6, 6 runs (100 atoms): 894 to 984 s each on 4 vCPUs (AMD EPYC).", "r²SCAN+rVV10 relaxation in VASP, 6 runs (100 atoms): 407 to 2,408 s each on 16 vCPUs (AMD EPYC, Intel Xeon).", "r²SCAN response to a field in VASP, with no result, 2 runs: 62 to 168 s each on 16 vCPUs (AMD EPYC, Intel Xeon).", "r²SCAN+rVV10 elastic constants in VASP, 6 runs (100 atoms): 648 to 1,541 s each on 16 vCPUs (AMD EPYC, Intel Xeon).", "HSE06 levels in VASP, 4 runs (100 atoms): 182 to 328 s each on 16 vCPUs (AMD EPYC, Intel Xeon).", "r²SCAN optical spectrum in VASP, 4 runs (100 atoms): 350 to 646 s each on 16 vCPUs (AMD EPYC).", "r²SCAN response to a field in VASP, 2 runs (100 atoms): 1,173 to 1,867 s each on 16 vCPUs (AMD EPYC, Intel Xeon).", "r²SCAN+rVV10 force constants in VASP, 2 runs (100 atoms): 448 to 928 s each on 16 vCPUs (AMD EPYC, Intel Xeon)."]}